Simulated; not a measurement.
{"formula": "C19H17N", "space_group": "P2_1", "property": "band gap", "method": {"name": "HSE06, without phonons or spin–orbit coupling, but for the values that name the coupling", "program": "dft", "known_error": ""}, "notes": ["HSE06's band edges were sought on its k-mesh, at points where the ground state's bands lie at or near their edges, and where its own levels pointed to a narrower gap. So a place that symmetry doesn't fix is usually taken from those bands, and is only rough.", "Coordinates of k are in the reciprocal axes of the conventional cell."], "structure": {"cell": {"a": 7.96, "b": 7.621, "c": 11.265, "beta": 97.21}, "sites": [["C", "2a", 0.0474, 0, 0.3981], ["C", "2a", 0.0558, 0.8514, 0.321], ["C", "2a", 0.0954, 0.2982, 0.75], ["C", "2a", 0.1088, 0.588, 0.6002], ["C", "2a", 0.1069, 0.9124, -0.0002], ["C", "2a", 0.1521, 0.8532, 0.8911], ["C", "2a", 0.1729, 0.4415, 0.3157], ["C", "2a", 0.1943, 0.0543, 0.473], ["C", "2a", 0.2145, 0.7645, 0.3193], ["C", "2a", 0.2456, 0.3856, 0.7454], ["C", "2a", 0.2165, 0.0208, 0.0726], ["C", "2a", 0.2253, 0.6, 0.2452], ["C", "2a", 0.2527, 0.5316, 0.6695], ["C", "2a", 0.3028, 0.9074, 0.8533], ["C", "2a", 0.3449, 0.9683, 0.4694], ["C", "2a", 0.3549, 0.8255, 0.3913], ["C", "2a", 0.3713, 0.0688, 0.0374], ["C", "2a", 0.4145, 0.0149, 0.9265], ["C", "2a", 0.422, 0.5651, 0.1104], ["H", "2a", -0.0122, 0.8718, 0.0286], ["H", "2a", 0.0432, 0.4549, 0.3366], ["H", "2a", 0.0702, 0.7642, 0.8357], ["H", "2a", 0.0944, 0.1852, 0.8081], ["H", "2a", 0.113, 0.7003, 0.5415], ["H", "2a", 0.1394, 0.6123, 0.1613], ["H", "2a", 0.1831, 0.3211, 0.2647], ["H", "2a", 0.1832, 0.0639, 0.1583], ["H", "2a", 0.1853, 0.1642, 0.5332], ["H", "2a", 0.257, 0.4301, 0.3996], ["H", "2a", 0.3597, 0.3403, 0.7993], ["H", "2a", 0.3376, 0.8658, 0.7677], ["H", "2a", 0.3723, 0.598, 0.6653], ["H", "2a", 0.3218, 0.6005, 0.0378], ["H", "2a", 0.457, 1.0083, 0.5279], ["H", "2a", 0.4591, 0.1498, 0.0951], ["H", "2a", 0.4754, 0.7609, 0.3879], ["N", "2a", 0.3969, 0.5659, 0.2196]], "relaxed_in": "r²SCAN+rVV10", "starting_structure": "a measured one from the Crystallography Open Database"}, "values": {"band_gap_eV": 3.65, "gap_type": "indirect, but nearly direct", "valence_top_at": "zone-boundary point k = (0.5, 0, −0.5)", "conduction_bottom_at": "near k = (0.5, 0.17, −0.06)", "least_direct_gap_eV": 3.66, "least_direct_gap_at": "zone-boundary point k = (0.5, 0, −0.5)", "band_gap_with_spin_orbit_eV": 3.65}, "ground_state": {"method": "r²SCAN+rVV10", "program": "dft", "energy_above_hull_meV_per_atom": 158, "band_gap_eV": 2.92, "magnetic_order": "none"}, "notes_on_the_results": {"notes": ["At their nearest, the two edges' k-points lie 0.29 Å⁻¹ apart.", "Spin–orbit coupling doesn't change the gap in r²SCAN on this structure, and so is taken not to change HSE06's.", "The remaining notes are on the crystal's structure and ground state.", "Its volume ends 8% smaller than in the measured structure from which it began. The calculation leaves out thermal and zero-point expansion."]}, "run_times": {"this_property": ["HSE06 single point with band energies (74 atoms, 18 k-points, bands at 7 k-points): 69 s on 32 vCPUs (Intel Xeon).", "r²SCAN single point, 2 runs (74 atoms): 12 s (18 k-points) and 20 s (60 k-points) on 16 vCPUs (AMD EPYC).", "r²SCAN single point with band energies, 2 runs (74 atoms, 18 k-points): 25 s (bands at 38 k-points) and 33 s (bands at 70 k-points) on 16 vCPUs (AMD EPYC).", "r²SCAN+SOC single point with band energies (74 atoms, 18 k-points, with a search for the band edges over many further k-points): 2.3 min on 16 vCPUs (AMD EPYC).", "Together these used 97 vCPU-minutes.", "Of these, the runs added for a study of the band edges with spin–orbit coupling (methods run: r²SCAN, r²SCAN+SOC) used 61 vCPU-minutes.", "A calculation may also rest on runs that weren't added for it."]}}